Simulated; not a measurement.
{"formula": "K3H2I", "space_group": "P-3m1", "property": "effective masses", "method": {"name": "r²SCAN+rVV10 without spin–orbit coupling or phonons, as the bare bands' conductivity masses, averaged over each edge's carriers at 300 K", "program": "The DFT code and BoltzTraP2 26.3.1", "known_error": "We have no test on bands as narrow as its holes', whose masses depend strongly on the functional, and whose real carriers often hop as small polarons, while in our tests the electrons' masses of 12 semiconductors were 8% off HSE06's."}, "notes": ["A carrier's mass is the harmonic mean over directions.", "The distance to the next band is the least at one k-point, among the states within 0.1 eV of the edge.", "Spin–orbit coupling on its heavy atoms can change the masses markedly.", "The remaining notes are on the crystal's structure and ground state.", "The gap in r²SCAN+rVV10 is typically 20 to 30% too narrow, by our tests.", "With spin–orbit coupling a gap in r²SCAN+rVV10 is usually too narrow, so it needn't be nearer the real one than the gap without."], "values": {"electron_mass_mₑ": 0.58, "electron_masses_by_direction_mₑ": {"in the ab plane": 0.57, "along c": 0.61}, "electron_density_of_states_mass_mₑ": 1.3, "effective_density_of_conduction_states_at_300_K_per_cm3": 3.6e+19, "conduction_bottom_at": "M", "distance_to_the_next_conduction_band_eV": 1.11, "hole_mass_mₑ": 4.0, "hole_masses_by_direction_mₑ": {"in the ab plane": 3.9, "along c": 4.3}, "hole_density_of_states_mass_mₑ": 8.4, "effective_density_of_valence_states_at_300_K_per_cm3": 6.1e+20, "valence_top_at": "Γ", "distance_to_the_next_valence_band_eV": 0.0}, "structure": {"cell": {"a": 4.348, "c": 10.695}, "sites": [["K", "1a", 0, 0, 0], ["K", "2d", "1/3", "2/3", 0.2851], ["H", "2d", "1/3", "2/3", 0.858], ["I", "1b", 0, 0, 0.5]], "relaxed_in": "r²SCAN+rVV10", "starting_structure": "a calculated one from the Open Quantum Materials Database"}, "ground_state": {"method": "r²SCAN+rVV10", "program": "dft", "energy_above_hull_meV_per_atom": 55, "magnetic_order": "none"}, "run_times": {"this_property": ["r²SCAN+rVV10 single point with band energies (6 atoms, 81 k-points, bands at 50 k-points): 10 s on 4 vCPUs (Intel Xeon).", "r²SCAN+rVV10 single point with band energies, 4 runs (6 atoms, 81 k-points): from 7 s (bands at 249 k-points) to 10 s (bands at 320 k-points) on 16 vCPUs (Intel Xeon), summing to 32 s.", "BoltzTraP2, band interpolation and Boltzmann transport (6 atoms, 4 bands, 543 irreducible k-points): 6 s on 4 vCPUs (Intel Xeon).", "Together these used 9.6 vCPU-minutes."]}}